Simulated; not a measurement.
{"formula": "Ti2Mn2CoIrGe2", "space_group": "P-4m2", "property": "Bader charges", "method": {"name": "r²SCAN, with Bader's analysis of the density", "program": "our DFT code", "known_error": "In our tests on over 100 crystals, our DFT code's and VASP's mean charges of an element differed by 0.01 e in the median, and by about 0.3 e at most, in perchlorates, where our DFT code's match a calculation with all the electrons."}, "notes": ["Sites are numbered by element in the order of the structure's list, and are given only where an element's atoms differ by 0.05 e or more.", "A Bader charge is not an oxidation state: in a salt it's usually smaller, and in an alloy it also counts how the atoms share the space.", "Our own script averages the atoms' charges, and gives any maximum of the density on a bond between two like atoms of a non-metal or metalloid to those atoms.", "Electrons between the atoms, as in an electride, count as an atom's unless the density has a maximum there.", "The values leave out spin–orbit coupling.", "The remaining notes are on the crystal's structure and ground state.", "r²SCAN puts the magnetic metals Cr, Fe and Co too low in energy beside many of their compounds, so one that has been made can seem unstable, most of all where that element is among its competing phases."], "caution": "The crystal's structure or ground state is in some doubt; see the notes after the results.", "structure": {"cell": {"a": 4.15, "c": 5.887}, "sites": [["Ti", "2g", 0, 0.5, 0.2442], ["Mn", "1a", 0, 0, 0], ["Mn", "1c", 0.5, 0.5, 0.5], ["Co", "1b", 0.5, 0.5, 0], ["Ir", "1d", 0, 0, 0.5], ["Ge", "2g", 0, 0.5, 0.7606]], "relaxed_in": "r²SCAN", "starting_structure": "a calculated one from the Open Quantum Materials Database"}, "values": {"mean_charges_e": {"Ti": 1.36, "Mn": -0.08, "Co": -0.68, "Ir": -1.51, "Ge": -0.18}, "charges_of_unlike_sites_e": {"Mn1": -0.13, "Mn2": -0.02}, "mean_basin_volumes_Å3": {"Ti": 8.9, "Mn": 11.9, "Co": 13.2, "Ir": 19.0, "Ge": 13.8}}, "ground_state": {"method": "r²SCAN", "program": "our DFT code", "energy_above_hull_meV_per_atom": 171, "magnetic_order": "none"}, "notes_on_the_results": {"notes": ["The remaining notes are on the crystal's structure and ground state.", "The ground state's bands, in r²SCAN, touch or overlap only slightly, and that functional can close a real gap."]}, "run_times": {"this_property": ["Our DFT code, r²SCAN single point with Bader charges (8 atoms, 864 k-points): 38 s on 4 vCPUs (AMD EPYC)."]}}